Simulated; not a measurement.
{"formula": "RbCuZrSe3", "space_group": "Cmcm", "property": "a U for most anions' p and metals' d shells, and the gap", "method": {"name": "ACBN0, starting from the crystal as relaxed in r²SCAN+rVV10", "program": "Octopus 16.4; Quantum ESPRESSO 7.5", "run_in": "PBEsol+U by ACBN0", "as_run": ["Octopus calculated a U, less its J, for each shell below, from its own orbitals and occupations by ACBN0, self-consistently in PBEsol, without spin or spin–orbit coupling and with no atom moved."], "by_quantity": ["band gap: PBEsol with ACBN0's U's"], "in_general": "ACBN0 gives most anions' p shells and most metals' filled or filling d shells a U, from their Hartree–Fock energy, self-consistently in PBEsol without spin–orbit coupling. Its orbitals aren't orthogonalised, which can change gaps by 1 eV. A magnet starts from its ground state's order, and its orbitals' states aren't searched. On 67 crystals, four magnetic, our tests missed measured gaps by 0.5 eV on average, and by up to 2.4. Octopus calculates the U's and the bands, and Quantum ESPRESSO checks the gap with the same U's. Our own scripts read the gaps from them."}, "notes": ["Octopus calculated a U, less its J, for each shell below, from its own orbitals and occupations by ACBN0, self-consistently in PBEsol, without spin or spin–orbit coupling and with no atom moved.", "The band edges were sought on the k-mesh, and at the ground state's own edges and nearest valleys."], "values": {"band_gap_by_ACBN0_in_eV": 0.51, "mean_U_of_the_most_electronegative_anion's_p_shell_by_ACBN0_in_eV": 2.3}, "structure": {"cell": {"a": 3.891, "b": 15.067, "c": 10.187}, "sites": [["Rb", "4c", 0, 0.2543, 0.25], ["Cu", "4c", 0, 0.5346, 0.25], ["Zr", "4a", 0, 0, 0], ["Se", "4c", 0, 0.9374, 0.25], ["Se", "8f", 0, 0.3791, 0.5518]], "relaxed_in": "r²SCAN+rVV10", "starting_structure": "a calculated one from the Alexandria database"}, "notes_on_the_results": {"notes": ["Hubbard U: Cu 3d 3.43, Zr 4d 0.38, Se1 4p 2.84 and Se2 4p 2.06 eV. No other shell gets one. A state counts towards a U by its share on that shell, so the U is smaller, often by half, where the shell's band mixes with another.", "Band gap: those U's give 0.51 eV (Quantum ESPRESSO, which checks it, gives 0.51 eV). It is direct. In plain PBEsol, on the same structure, the gap is 0.20 eV."]}, "run_times": {"this_calculation": ["Octopus, PBEsol ACBN0 self-consistent DFT+U ground state with a second run without U (12 atoms, 16 k-points, 24×46×60 real-space grid): 18 min on 16 vCPUs (Intel Xeon)."]}}